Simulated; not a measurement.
{"formula": "HI3O8", "space_group": "P2_1/c", "property": "band gap under pressure", "method": {"name": "r²SCAN+rVV10, from cells of slightly less and more volume with the shape and atoms relaxed, at 0 K", "program": "dft", "known_error": "In our tests of r²SCAN on nine mostly stiff crystals without moments, the gap's dE/d ln V was on average 1.0 eV from the measured one and its dE/dP 7 meV per GPa, though a soft crystal's error per GPa can be many times that."}, "notes": ["Its molecules, chains or layers are only weakly bound to one another, so the modulus, and any slope per GPa, is rough.", "The slopes leave out spin–orbit coupling, which can change them.", "The remaining notes are on the crystal's structure and ground state.", "The gap in r²SCAN+rVV10 is typically 20 to 30% too narrow, by our tests."], "values": {"gap_slope_with_pressure_meV_per_GPa": -47.7, "gap_slope_with_log_volume_eV": 1.53, "least_direct_gap_slope_with_log_volume_eV": 1.31, "hydrostatic_bulk_modulus_GPa": 32.0}, "structure": {"cell": {"a": 7.508, "b": 7.574, "c": 13.482, "beta": 123.33}, "sites": [["H", "4e", 0.2206, 0.0474, 0.1331], ["I", "4e", 0.1446, 0.7223, 0.9064], ["I", "4e", 0.2378, 0.2302, 0.8983], ["I", "4e", 0.4389, 0.0519, 0.6902], ["O", "4e", 0.0402, 0.5689, 0.4139], ["O", "4e", 0.0567, 0.7465, 0.7394], ["O", "4e", 0.166, 0.1742, 0.4949], ["O", "4e", 0.2488, 0.1155, 0.7267], ["O", "4e", 0.3078, 0.0592, 0.365], ["O", "4e", 0.3202, 0.6591, 0.1231], ["O", "4e", 0.3724, 0.0476, 0.1564], ["O", "4e", 0.4031, 0.6968, 0.4458]], "relaxed_in": "r²SCAN+rVV10", "starting_structure": "a measured one from the Crystallography Open Database"}, "ground_state": {"method": "r²SCAN+rVV10", "program": "dft", "energy_above_hull_meV_per_atom": 0, "band_gap_eV": 2.87, "band_gap_with_spin_orbit_eV": 2.81, "magnetic_order": "none"}, "notes_on_the_results": {"notes": ["With 2% less and more volume (steps of 0.02 in ln V), and the shape and atoms relaxed, the pressure changes by +0.68 and −0.60 GPa, which is a bulk modulus of 32.0 GPa. Each 1% of volume changes a by 0.33%, b by 0.40% and c by 0.40%, and the angles too.", "The r²SCAN+rVV10 gap changes by −30 meV when squeezed and by +31 meV when stretched, so dE/d ln V is 1.53 eV and dE/dP is −47.7 meV per GPa.", "The least direct gap changes by −25 meV when squeezed and by +27 meV when stretched, so its dE/d ln V is 1.31 eV and its dE/dP is −41.1 meV per GPa."]}, "run_times": {"this_property": ["r²SCAN+rVV10 relaxation in a fixed cell, 9 runs (48 atoms, 75 k-points): from 48 s (1 step) to 4.0 min (10 steps) on 16 vCPUs, summing to 20 min.", "r²SCAN+rVV10 single point with band energies, 3 runs (48 atoms, 18 k-points, bands at 40 k-points): 26 to 34 s each on 16 vCPUs (Intel Xeon), summing to 91 s.", "Together these used 5.7 vCPU-hours."]}}